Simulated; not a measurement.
{"formula": "Ge2Sb2Se5", "space_group": "P-3m1", "property": "lattice thermal conductivity", "of": {"temperature_K": 300}, "method": {"name": "harmonic phonons by finite displacements in r²SCAN+rVV10", "program": "Our DFT code for the forces and phonopy 4.13 for the interpolation, with our own scripts for the force constants and sums", "known_error": "In our tests of r²SCAN, 11 of 136 crystals with a measured structure had an imaginary mode, and in 7 crystals whose lowest mode was at 20i to 73i cm⁻¹, VASP's lay within 9 cm⁻¹ of it."}, "notes": ["The values leave out spin–orbit coupling."], "caution": "Some of these results are doubtful; see the notes after them.", "structure": {"cell": {"a": 3.997, "c": 16.174}, "sites": [["Ge", "2d", "1/3", "2/3", 0.0998], ["Sb", "2c", 0, 0, 0.3156], ["Se", "1a", 0, 0, 0], ["Se", "2d", "1/3", "2/3", 0.4114], ["Se", "2d", "1/3", "2/3", 0.8027]], "relaxed_in": "r²SCAN+rVV10", "starting_structure": "a calculated one, made by putting other elements into a structure from the Materials Project or the Crystallography Open Database and relaxing it with the learned potential PET-OMat"}, "values": {"conductivity_W_per_m_K": null}, "ground_state": {"method": "r²SCAN+rVV10", "program": "our DFT code", "energy_above_hull_meV_per_atom": 41, "magnetic_order": "none"}, "notes_on_the_results": {"notes": ["No conductivity was calculated, since the Boltzmann equation needs every phonon to be real.", "There are imaginary modes at 4 of the 4 wavevectors that were calculated. The lowest calculated mode is 60i cm⁻¹ at Γ. It has 50% of its kinetic energy on Ge and 43% on Se, and moves the atoms mostly perpendicular to c. Ge moves furthest. So the crystal would distort at 0 K, unless zero-point motion prevents it. Heat can make such a structure stable, which harmonic phonons can't show.", "The remaining notes are on the crystal's structure and ground state.", "In r²SCAN+rVV10, a gap as narrow as this crystal's is often half the real one, or less."]}, "run_times": {"this_property": ["Our DFT code, r²SCAN+rVV10 single point (9 atoms, 288 k-points): 12 s on 4 vCPUs (AMD EPYC).", "Our DFT code, r²SCAN+rVV10 single point, 36 runs: from 18 s (9 atoms, 288 k-points) to 70 s (18 atoms, 144 k-points) on 16 vCPUs, summing to 27 min.", "Our DFT code, r²SCAN DFPT permittivity and Born charges with their ground state (9 atoms, 225 k-points, 3,528-point k-mesh for the density and further k-points of its own for the field's response): 84 s on 16 vCPUs (Intel Xeon 6975P-C).", "phonopy, phonon spectrum and thermal properties from given force constants (9 atoms): 2 s on 4 vCPUs (AMD EPYC).", "phonopy, phonon density of states from given force constants (9 atoms): 2 s on 4 vCPUs (AMD EPYC).", "Together these used 7.5 vCPU-hours."]}}